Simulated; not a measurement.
{"formula": "Rb4NaNp3O12", "space_group": "I4/mmm", "property": "altermagnetism and spin splitting", "method": {"name": "r²SCAN+U (U = 1 eV on Np)", "program": "dft", "known_error": "Its classing of a given order agreed with a second analysis for all 137 antiferromagnets in our tests, and r²SCAN overstated the largest splitting by 40% in the one metal that we set against photoemission (Yang et al., arXiv:2405.12575)."}, "notes": ["These values belong to the calculated collinear order, which may well not be the real one, and another order would have others.", "The remaining notes are on the crystal's structure and ground state.", "The moments on neptunium are the spins alone, without the orbital moment, which opposes the spin and is usually as large or larger. The real moments on neptunium, and their order, may be quite different, or they may vanish.", "With spin–orbit coupling a gap in r²SCAN+U is usually too narrow, so it needn't be nearer the real one than the gap without.", "r²SCAN+U can choose the wrong magnetic order, or give one to a crystal that really has none.", "With a U, an order of the f orbitals can distort a crystal far more than it really does."], "values": {"is_altermagnet": true, "largest_spin_moment_within_a_sphere_μB": 0.91, "wave_type": "d", "mean_splitting_in_the_top_1_eV_of_filled_states_eV": 0.022, "mean_splitting_in_the_bottom_1_eV_of_empty_states_eV": 0.016, "largest_splitting_in_those_filled_states_eV": 0.226, "is_clearly_below_other_sorts_of_order": false, "best_other_order_less_best_altermagnet_meV_per_magnetic_atom": 0.1}, "structure": {"cell": {"a": 8.668, "c": 8.65}, "sites": [["Rb", "8f", 0.25, 0.25, 0.25], ["Na", "2a", 0, 0, 0], ["Np", "2b", 0, 0, 0.5], ["Np", "4c", 0, 0.5, 0], ["O", "4d", 0, 0.5, 0.25], ["O", "4e", 0, 0, 0.2843], ["O", "8i", 0.2849, 0, 0], ["O", "8j", 0.2576, 0.5, 0]], "relaxed_in": "r²SCAN+U (U = 1 eV on Np)", "starting_structure": "a calculated one from the Alexandria database"}, "ground_state": {"method": "r²SCAN+U", "program": "dft", "energy_above_hull_meV_per_atom": 0, "magnetic_order": "antiferromagnetic"}, "notes_on_the_results": {"notes": ["In the calculated order, spins are opposed in all of the Np2–Np2 pairs at 4.32 Å and in all at 6.13 Å. An element's sites are numbered as they come in the structure. The real crystal's pattern can be another.", "It is an altermagnet, of d-wave type. No translation or inversion takes one spin's atoms to the other's, but a fourfold rotation does. So the two spins' bands are split, with a sign that changes across two surfaces through Γ. Of the orders that were searched, the best that isn't an altermagnet lies within 0.5 meV per magnetic atom of it, which is too close to rank. That compares the best order of each sort on the structure and k-points of the search's rougher runs, and so leaves out what each gains by relaxing. An order that alternates from cell to cell is no altermagnet. For each of the 3 distinct ways to double the cell, the one that is most like this order was also run, with no atom moved from this order's own relaxed structure. The lowest of those, which alternates across the (100) planes, lies within 0.5 meV per magnetic atom of it, which is too close to rank. The energy that is given for the best other order counts the lowest of the doubled cells too.", "The splittings leave out spin–orbit coupling, and are between each band and the same band of the other spin at its k-point. A mean splitting is over a mesh of 251 k-points that is skewed to keep off the planes where symmetry allows no splitting. The largest splitting found in the top 1 eV of the filled states is 0.23 eV, between −0.61 and −0.38 eV from the valence top, at a point near k = (0.66, 0.05, 0.04). Bands are paired in order of energy, which understates a splitting where they cross. Here k is in the reciprocal axes of the conventional cell.", "Its class and wave type belong to the distorted crystal, and can be others in space group Im-3m, with which the relaxation began.", "The remaining notes are on the crystal's structure and ground state.", "The crystal's relaxation began in space group Im-3m with 20 atoms in the primitive cell, and didn't keep that symmetry."]}, "run_times": {"this_property": ["r²SCAN+U single point with band energies (20 atoms, 5×5×5 k-mesh, bands at 125 k-points, spin-polarised): 87 s on 16 vCPUs (Intel Xeon).", "r²SCAN+U single point (20 atoms, 4×4×4 k-mesh, spin-polarised): 2.4 min on 4 vCPUs (Intel Xeon).", "r²SCAN+U single point, 3 runs (40 atoms, 32 k-points, spin-polarised): 71 s to 3.7 min each on 16 vCPUs, summing to 7.0 min.", "Together these used 2.4 vCPU-hours."]}}